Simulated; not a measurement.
{"formula": "ThOTe", "space_group": "P4/nmm", "property": "electric field gradients and quadrupole couplings", "method": {"name": "r²SCAN", "program": "dft", "known_error": "In our tests on 74 crystals, 83 quadrupole couplings of various elements lay typically 10% from the measured ones, and within 25% four times in five, though small ones can be far off."}, "notes": ["The gradients are for atoms at rest. Vzz is the tensor's principal value of largest size. A coupling is the size of eQVzz/h, for the isotope's tabulated quadrupole moment Q (Stone, IAEA, INDC(NDS)-0833, 2021).", "Spin–orbit coupling is left out, which can move the gradients at and beside Th and Te. In our tests it moved some heavy elements' by next to nothing, and Bi's in Bi₂Se₃ by over half.", "We haven't compared a gradient at Th with measurement, so the known error doesn't cover it.", "The remaining notes are on the crystal's structure and ground state.", "With spin–orbit coupling a gap in r²SCAN is usually too narrow, so it needn't be nearer the real one than the gap without."], "caution": "The crystal's structure or ground state is in some doubt; see the notes after the results.", "structure": {"origin_choice": 2, "cell": {"a": 4.041, "c": 8.969}, "sites": [["Th", "2c", 0.25, 0.25, 0.1466], ["O", "2a", 0.75, 0.25, 0], ["Te", "2c", 0.25, 0.25, 0.6724]], "relaxed_in": "r²SCAN", "starting_structure": "a measured one from the Crystallography Open Database"}, "values": {"sites": {"Th": {"Vzz_1e21_V_per_m2": 26.2, "asymmetry": 0.0, "isotope": "229Th", "quadrupole_coupling_size_MHz": 1968, "highest_NQR_line_MHz": 590}, "O": {"Vzz_1e21_V_per_m2": 0.163, "asymmetry": 0.0, "Vzz_axis": "along c", "isotope": "17O", "quadrupole_coupling_size_MHz": 0.101, "highest_NQR_line_MHz": 0.03}, "Te": {"Vzz_1e21_V_per_m2": -4.34, "asymmetry": 0.0}}}, "ground_state": {"method": "r²SCAN", "program": "dft", "energy_above_hull_meV_per_atom": 0, "magnetic_order": "none"}, "notes_on_the_results": {"notes": ["By Löwdin's projections, O's p orbital along the axis of Vzz holds 1.62 electrons, and the two across it 1.62 each on average. These counts move charge from anions to cations, so they compare only between sites with like neighbours, and to about 0.03 electron. In our tests an imbalance of under 0.2 electron followed the gradient poorly.", "The remaining notes are on the crystal's structure and ground state.", "The crystal's relaxation moved far from the starting structure.", "Its volume ends 14% larger and its cell's c ends 19% longer than in the measured structure from which it began, which is beyond the usual error.", "At its size, the gap in r²SCAN is typically 20 to 40% too narrow, by our tests, and can be under half the real one."]}, "run_times": {"this_property": ["r²SCAN single point with electric field gradients (6 atoms, 294 k-points): 16 s on 4 vCPUs (Intel Xeon).", "r²SCAN single point (6 atoms, 294 k-points): 6 s on 4 vCPUs (AMD EPYC).", "Together these used 88 vCPU-seconds."]}}